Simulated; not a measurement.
{"formula": "La2Rh3CuAs4", "space_group": "P-4m2", "property": "plasma frequency and Fermi velocity", "method": {"name": "r²SCAN", "program": "The DFT code and BoltzTraP2 26.3.1", "known_error": "In our tests on 28 metals, its plasma frequencies missed the measured ones by 13% in the median and were mostly too high, most of all in the magnets Fe and FeSn, at 1.7 and 2.6 times the measured."}, "notes": ["BoltzTraP2 interpolated the bands from 288 irreducible k-points. The sums over the Fermi surface are at 300 K, without spin–orbit coupling. The plasma frequency is Drude's, unscreened. All electrons are taken to have one mean free path λ, which isn't calculated. Correlations that make electrons heavier are left out."], "values": {"plasma_frequency_eV": 3.78, "rms_fermi_velocity_1e5_m_per_s": 4.92, "resistivity_times_mean_free_path_1e-16_ohm_m2": 17.9, "lowest_plasma_frequency_eV": 2.07, "highest_plasma_frequency_eV": 4.39, "resistivity_times_mean_free_path_along_best_axis_1e-16_ohm_m2": 13.4, "resistivity_times_mean_free_path_along_worst_axis_1e-16_ohm_m2": 54.5}, "structure": {"cell": {"a": 4.367, "c": 9.778}, "sites": [["La", "2g", 0, 0.5, 0.2514], ["Rh", "1a", 0, 0, 0], ["Rh", "2g", 0, 0.5, 0.6147], ["Cu", "1b", 0.5, 0.5, 0], ["As", "1c", 0.5, 0.5, 0.5], ["As", "1d", 0, 0, 0.5], ["As", "2g", 0, 0.5, 0.8686]], "relaxed_in": "r²SCAN", "starting_structure": "a calculated one from the Alexandria database"}, "ground_state": {"method": "r²SCAN", "program": "dft", "energy_above_hull_meV_per_atom": 26, "magnetic_order": "none"}, "notes_on_the_results": {"notes": ["The plasma frequency is 4.39 eV in the ab plane and 2.07 along c, with a root mean square of 3.78. On their own k-mesh, these sums have 0.42 states per eV and atom at the Fermi level.", "The resistivity times λ is 13.4 × 10⁻¹⁶ Ω m² in the ab plane and 54.5 along c, with a harmonic mean of 17.9."]}, "run_times": {"this_property": ["r²SCAN single point with band energies (10 atoms, 256 k-points, bands at 50 k-points): 28 s on 4 vCPUs (AMD EPYC).", "r²SCAN single point with band energies, 4 runs (10 atoms, 256 k-points): from 15 s (bands at 126 k-points) to 32 s (bands at 320 k-points) on 16 vCPUs (AMD EPYC), summing to 95 s.", "BoltzTraP2, band interpolation and Boltzmann transport, 3 runs (10 atoms, 6 bands): from 3 s (50 irreducible k-points) to 4 s (288 irreducible k-points) on 4 vCPUs (AMD EPYC), summing to 11 s.", "Together these used 28 vCPU-minutes."]}}